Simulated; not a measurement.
{"material": "Nb₆C₅ on AlGaSb₂(001)", "family": "metallic compounds on III–V and II–VI semiconductors", "design": {"semiconductor": "AlGaSb2", "face": "(001)", "contact": "Nb6C5"}, "name": "Nb₆C₅ on AlGaSb₂(001)", "semiconductor": "AlGaSb2", "semiconductor_face": "(001)", "contact": "Nb6C5", "contact_structure": "relaxed from COD 1536531", "contact_space_group": "C2/m", "spin": "none, so any magnetic order is left out", "terminating_element": null, "segregated_element": null, "method": "Periodic cells of alternating semiconductor and contact, each with two interfaces and its own orientation of the contact, which takes the strain. The learned potential PET-MAD chose each cell's endings and arrangement. Our DFT code then relaxed all but the semiconductor's middle in r²SCAN (PAW, 480 eV). A barrier joins r²SCAN's Fermi level to the bulk's HSE06 band edges through the electrostatic potential in that middle, with spin–orbit coupling in the valence edge. It and the interface energy are means of the cell's two interfaces. The interface energy is against the bulk semiconductor and the strained contact, whose strain energy is the learned potential's, at the chemical potentials given, which are in the middle of any range that is left free, and against the pure element for any added atoms. That with no reservoir has each cell at the potentials that favour it least, of those that the two crystals allow with the difference between the two mixed elements held as given. A relaxation has settled once its forces are under 0.12 eV/Å and the next step promises under 0.03 eV, or once they are under 0.35 eV/Å and two steps have gained under 0.03 eV.", "check_against_measurements": {"summary": "This method failed its comparison with measurements on such contacts. Against 47 published barriers of cleanly laid contacts on III–V crystals, nearly all pure metals and two on an antimony-covered face, it was 0.30 eV off (root mean square), and 0.19 eV too low on average. The difference between two contacts on one crystal was 0.22 eV off, which is worse than the 0.17 eV of predicting none, though the difference between two semiconductors under one metal did beat that. These compounds, the ordered alloys and interface energies are unchecked. So these values are this method's, and aren't known to be a real contact's.", "properties": {}}, "notes": ["every interface is clean and at 0 K; the search lets the outer 3 to 4 Å of each crystal mix, which for a reactive metal can take up most or all of the contact, as that may be only 11 Å thick", "the search is short and can miss the lowest arrangement, and the barriers have no image lowering or band bending", "the k-mesh is shifted to leave out the zone's centre, so states at a band's very edge aren't sampled; a negative barrier means that the Fermi level lies in the band, and its size is rough", "VASP supplied the band edges' small steps from the k-mesh to the true extrema, and the spin–orbit shift", "the two mixed elements' chemical potentials differ as the energies of formation of AlSb and GaSb do, or as nearly as the contact allows", "AlGaSb₂ is an ordered crystal, which stands for the alloy with equal parts", "a parent compound's calculated gap is 0.2 to 0.4 eV too narrow, so this crystal's is probably narrower than the real alloy's"], "caution": "Some of these results are doubtful; see the notes after them.", "electron_barrier_eV": 0.48, "hole_barrier_eV": 0.37, "hse06_band_gap_eV": 0.85, "interface_energy_J_per_m2": 1.33, "interface_energy_with_no_reservoir_J_per_m2": 1.72, "values_are": "means over the cells", "cells_without_a_result": 0, "barrier_standard_error_eV": 0.18, "barrier_standard_error_is": "from these cells' scatter", "chemical_potentials_against_the_elements_eV": {"Al": -0.3, "Ga": -0.23, "Sb": -0.23, "Nb": -0.69, "C": -0.83}, "cells": [{"contact_face": "(010)", "contact_strains_percent": [3.1, -2.4], "area_angstrom2": 114.0, "formula": "C58Al24Ga24Nb80Sb48", "electron_barrier_eV": 0.66, "hole_barrier_eV": 0.19, "interface_energy_J_per_m2": 1.38, "rough_electron_barriers_at_the_semiconductors_upper_and_lower_faces_from_the_field_in_its_middle_eV": [0.94, 0.38], "depth_of_the_deepest_atom_whose_bonding_differs_from_the_bulks_angstrom": 4.6, "k_mesh": [4, 2, 1], "largest_force_eV_per_angstrom": 0.119, "relaxation_settled": true, "thickest_mixed_layer_angstrom": 0.0, "contact_atoms": 138, "contact_atoms_over_3.6_angstrom_from_the_semiconductors": 97, "structure_from_the_learned_potential": {"lattice_angstrom": [[4.358, 4.358, 0.0], [-13.075, 13.075, 0.0], [4.576, -6.975, 39.453]], "species": ["C", "C", "C", "C", "C", "C", "C", "C", "Nb", "Nb", "Nb", "Nb", "Nb", "Nb", "Nb", "Nb", "Nb", "Nb", "Nb", "Nb", "Nb", "Nb", "Nb", "Nb", "C", "C", "C", "C", "C", "C", "C", "C", "Nb", "Nb", "Nb", "Nb", "Nb", "Nb", "Nb", "Nb", "C", "C", "Al", "Al", "Al", "Al", "Al", "Al", "Sb", "Sb", "Sb", "Sb", "Sb", "Sb", "Ga", "Ga", "Ga", "Ga", "Ga", "Ga", "Sb", "Sb", "Sb", "Sb", "Sb", "Sb", "Al", "Al", "Al", "Al", "Al", "Al", "Sb", "Sb", "Sb", "Sb", "Sb", "Sb", "Ga", "Ga", "Ga", "Ga", "Ga", "Ga", "Sb", "Sb", "Sb", "Sb", "Sb", "Sb", "Al", "Al", "Al", "Al", "Al", "Al", "Sb", "Sb", "Sb", "Sb", "Sb", "Sb", "Ga", "Ga", "Ga", "Ga", "Ga", "Ga", "Sb", "Sb", "Sb", "Sb", "Sb", "Sb", "Al", "Al", "Al", "Al", "Al", "Al", "Sb", "Sb", "Sb", "Sb", "Sb", "Sb", "Ga", "Ga", "Ga", "Ga", "Sb", "Sb", "Sb", "Sb", "Ga", "Ga", "Sb", "Sb", "Nb", "Nb", "Nb", "Nb", "Nb", "Nb", "Nb", "Nb", "C", "C", "C", "C", "C", "C", "C", "Nb", "Nb", "C", "Nb", "Nb", "Nb", "Nb", "Nb", "Nb", "Nb", "Nb", "Nb", "Nb", "Nb", "Nb", "Nb", "Nb", "C", "C", "C", "C", "C", "C", "C", "C", "Nb", "Nb", "Nb", "Nb", "C", "C", "C", "C", "Nb", "Nb", "Nb", "Nb", "C", "C", "C", "C", "C", "C", "C", "C", "Nb", "Nb", "Nb", "Nb", "Nb", "Nb", "Nb", "Nb", "Nb", "Nb", "Nb", "Nb", "Nb", "Nb", "Nb", "Nb", "C", "C", "C", "C", "C", "C", "C", "C", "Nb", "Nb", "Nb", "Nb", "C", "C", "C", "C", "Nb", "Nb", "Nb", "Nb"], "cartesian_positions_angstrom": [[-1.843, 2.643, -14.819], [-9.474, 14.63, -14.824], [0.327, 4.812, -14.782], [-5.11, 5.908, -14.789], [-2.937, 8.071, -14.788], [-6.228, 11.338, -14.726], [-11.674, 12.442, -14.773], [-8.409, 9.164, -14.725], [-1.283, 6.474, -14.704], [-0.215, 1.048, -14.704], [-3.479, 4.238, -14.704], [1.955, 3.155, -14.695], [-4.59, 9.703, -14.691], [-6.742, 7.559, -14.685], [-7.843, 13.014, -14.668], [-10.046, 10.787, -14.656], [-10.56, 13.542, -13.311], [1.432, 5.872, -13.317], [-0.773, 3.78, -13.289], [-1.833, 9.173, -13.325], [-5.137, 12.415, -13.231], [-7.313, 10.255, -13.227], [-3.992, 6.95, -13.314], [-8.413, 15.777, -13.282], [-0.184, 7.533, -13.193], [0.859, 2.134, -13.18], [-5.644, 8.614, -13.193], [-6.784, 14.094, -13.149], [-2.395, 5.369, -13.162], [-3.47, 10.811, -13.146], [3.053, 4.275, -13.151], [-8.928, 11.9, -13.11], [-4.383, 9.543, -11.716], [-0.11, 0.956, -11.679], [-1.204, 6.395, -11.659], [-6.678, 7.479, -11.674], [-3.472, 4.272, -11.657], [-7.855, 12.995, -11.644], [1.842, 3.322, -11.62], [-10.258, 11.03, -11.628], [0.329, 4.848, -11.588], [-11.746, 12.528, -11.61], [-10.435, 13.655, -10.53], [-4.468, 13.192, -10.663], [-6.41, 10.879, -10.634], [-1.692, 9.222, -10.61], [1.704, 5.959, -10.506], [-0.95, 3.872, -10.346], [-4.008, 6.975, -10.29], [-8.467, 15.44, -9.801], [-8.69, 11.251, -9.158], [-3.793, 10.922, -9.186], [-0.184, 7.275, -9.057], [0.801, 2.114, -9.077], [-4.36, 13.16, -7.697], [-8.75, 13.525, -7.668], [-0.006, 9.469, -7.404], [-4.321, 7.658, -7.454], [0.031, -0.12, -7.716], [-0.038, 4.59, -7.819], [-6.537, 13.075, -6.152], [-10.896, 13.075, -6.152], [-2.179, 8.716, -6.152], [-6.537, 8.716, -6.152], [2.179, 4.358, -6.152], [-2.179, 4.358, -6.152], [-6.537, 10.896, -4.608], [-6.537, 15.254, -4.608], [-2.179, 6.537, -4.608], [-2.179, 10.896, -4.608], [2.179, 2.179, -4.608], [2.179, 6.537, -4.608], [-4.358, 10.896, -3.064], [-8.716, 10.896, -3.064], [0.0, 6.537, -3.064], [-4.358, 6.537, -3.064], [-8.716, 15.254, -3.064], [0.0, 2.179, -3.064], [-4.358, 13.075, -1.532], [-8.716, 13.075, -1.532], [0.0, 8.716, -1.532], [-4.358, 8.716, -1.532], [0.0, 0.0, -1.532], [0.0, 4.358, -1.532], [-6.537, 13.075, 0.0], [-10.896, 13.075, 0.0], [-2.179, 8.716, 0.0], [-6.537, 8.716, 0.0], [2.179, 4.358, 0.0], [-2.179, 4.358, 0.0], [-6.537, 10.896, 1.544], [-6.537, 15.254, 1.544], [-2.179, 6.537, 1.544], [-2.179, 10.896, 1.544], [2.179, 2.179, 1.544], [2.179, 6.537, 1.544], [-4.358, 10.896, 3.088], [-8.716, 10.896, 3.088], [0.0, 6.537, 3.088], [-4.358, 6.537, 3.088], [-8.716, 15.254, 3.088], [0.0, 2.179, 3.088], [-4.358, 13.075, 4.62], [-8.716, 13.075, 4.62], [0.0, 8.716, 4.62], [-4.358, 8.716, 4.62], [0.0, 0.0, 4.62], [0.0, 4.358, 4.62], [-6.537, 13.075, 6.152], [-10.896, 13.075, 6.152], [-2.179, 8.716, 6.152], [-6.537, 8.716, 6.152], [2.179, 4.358, 6.152], [-2.179, 4.358, 6.152], [-6.552, 10.887, 7.737], [-6.532, 15.242, 7.669], [-2.154, 6.57, 7.646], [-2.268, 10.905, 7.752], [2.098, 2.205, 7.726], [2.255, 6.486, 7.747], [-4.335, 6.594, 9.142], [-8.734, 15.539, 9.174], [-8.741, 10.429, 9.219], [-0.004, 6.379, 9.196], [0.002, 1.958, 9.404], [-4.404, 11.059, 9.405], [-8.88, 12.978, 9.638], [-3.395, 4.28, 10.14], [-0.925, 4.242, 10.653], [-4.271, 8.787, 10.851], [-6.738, 9.342, 12.259], [2.334, 4.831, 12.267], [-9.853, 12.612, 12.305], [-7.622, 14.778, 12.343], [-4.513, 11.545, 12.374], [0.2, 2.608, 12.449], [-2.154, 7.044, 12.526], [-4.459, 4.94, 12.576], [-2.532, 3.128, 13.585], [-0.349, 5.234, 13.595], [-3.971, 8.897, 13.592], [-7.105, 12.027, 13.626], [-9.314, 9.867, 13.635], [-10.314, 15.285, 13.664], [-12.5, 13.082, 13.674], [-6.223, 6.737, 13.638], [0.572, 6.545, 15.03], [-4.939, 7.657, 15.047], [-1.623, 4.354, 15.069], [-6.008, 13.104, 15.1], [-11.428, 14.192, 15.128], [-2.752, 9.837, 15.094], [-8.199, 10.933, 15.128], [-3.3, 6.037, 15.118], [-1.071, 8.147, 15.126], [-9.242, 16.363, 15.17], [-9.825, 12.579, 15.254], [-6.551, 9.293, 15.236], [-4.412, 11.497, 15.236], [2.185, 4.922, 15.258], [-7.606, 14.72, 15.279], [0.042, 2.704, 15.272], [-0.571, 5.454, 16.592], [-2.71, 3.314, 16.597], [-6.016, 6.532, 16.604], [-3.799, 8.742, 16.604], [-7.112, 11.994, 16.642], [-9.25, 9.847, 16.646], [-10.329, 15.295, 16.668], [-12.542, 13.087, 16.671], [-4.366, 4.917, 16.635], [-2.188, 7.092, 16.636], [-7.641, 8.194, 16.715], [-8.721, 13.641, 16.74], [-10.894, 11.468, 16.743], [-5.459, 10.374, 16.724], [1.09, 3.837, 16.744], [-1.095, 1.654, 16.742], [-9.689, 12.437, 18.333], [-4.234, 11.332, 18.304], [-3.161, 5.895, 18.257], [2.291, 4.813, 18.337], [-9.264, 16.371, 18.315], [-8.174, 10.915, 18.296], [-2.721, 9.812, 18.267], [-1.647, 4.387, 18.274], [-0.133, 2.874, 18.328], [-7.746, 14.847, 18.343], [-6.659, 9.394, 18.315], [-1.205, 8.295, 18.258], [-10.897, 11.465, 19.9], [-5.446, 10.366, 19.878], [-4.364, 4.919, 19.856], [1.078, 3.841, 19.902], [-1.101, 1.664, 19.931], [-8.719, 13.642, 19.929], [-7.628, 8.185, 19.909], [-2.184, 7.097, 19.886], [-12.535, 13.057, 19.992], [-7.08, 11.958, 19.976], [-5.99, 6.501, 19.959], [-0.56, 5.426, 19.981], [-10.359, 15.329, 19.991], [-9.262, 9.872, 19.978], [-3.811, 8.775, 19.961], [-2.738, 3.344, 19.981], [-7.625, 14.685, 21.415], [-6.534, 9.229, 21.398], [-1.097, 8.141, 21.392], [-0.014, 2.71, 21.421], [-9.805, 12.596, 21.415], [-4.354, 11.499, 21.4], [-3.273, 6.058, 21.394], [2.167, 4.98, 21.422], [-9.266, 16.368, 21.48], [-8.168, 10.914, 21.464], [-2.722, 9.818, 21.455], [-1.651, 4.38, 21.49], [-11.445, 14.192, 21.509], [-5.99, 13.092, 21.496], [-4.905, 7.64, 21.488], [0.53, 6.56, 21.519], [-9.138, 9.709, 23.066], [-3.691, 8.61, 23.071], [-2.624, 3.171, 23.11], [-10.228, 15.158, 23.072], [-8.71, 13.64, 23.09], [-7.622, 8.191, 23.08], [-2.18, 7.098, 23.103], [-1.101, 1.664, 23.108], [-12.654, 13.219, 23.072], [-7.192, 12.117, 23.066], [-6.113, 6.668, 23.067], [-0.679, 5.581, 23.108]]}, "structure_relaxed_in_r2scan": {"lattice_angstrom": [[4.358, 4.358, 0.0], [-13.075, 13.075, 0.0], [4.628, -7.043, 39.472]], "species": ["C", "C", "C", "C", "C", "C", "C", "C", "Nb", "Nb", "Nb", "Nb", "Nb", "Nb", "Nb", "Nb", "Nb", "Nb", "Nb", "Nb", "Nb", "Nb", "Nb", "Nb", "C", "C", "C", "C", "C", "C", "C", "C", "Nb", "Nb", "Nb", "Nb", "Nb", "Nb", "Nb", "Nb", "C", "C", "Al", "Al", "Al", "Al", "Al", "Al", "Sb", "Sb", "Sb", "Sb", "Sb", "Sb", "Ga", "Ga", "Ga", "Ga", "Ga", "Ga", "Sb", "Sb", "Sb", "Sb", "Sb", "Sb", "Al", "Al", "Al", "Al", "Al", "Al", "Sb", "Sb", "Sb", "Sb", "Sb", "Sb", "Ga", "Ga", "Ga", "Ga", "Ga", "Ga", "Sb", "Sb", "Sb", "Sb", "Sb", "Sb", "Al", "Al", "Al", "Al", "Al", "Al", "Sb", "Sb", "Sb", "Sb", "Sb", "Sb", "Ga", "Ga", "Ga", "Ga", "Ga", "Ga", "Sb", "Sb", "Sb", "Sb", "Sb", "Sb", "Al", "Al", "Al", "Al", "Al", "Al", "Sb", "Sb", "Sb", "Sb", "Sb", "Sb", "Ga", "Ga", "Ga", "Ga", "Sb", "Sb", "Sb", "Sb", "Ga", "Ga", "Sb", "Sb", "Nb", "Nb", "Nb", "Nb", "Nb", "Nb", "Nb", "Nb", "C", "C", "C", "C", "C", "C", "C", "Nb", "Nb", "C", "Nb", "Nb", "Nb", "Nb", "Nb", "Nb", "Nb", "Nb", "Nb", "Nb", "Nb", "Nb", "Nb", "Nb", "C", "C", "C", "C", "C", "C", "C", "C", "Nb", "Nb", "Nb", "Nb", "C", "C", "C", "C", "Nb", "Nb", "Nb", "Nb", "C", "C", "C", "C", "C", "C", "C", "C", "Nb", "Nb", "Nb", "Nb", "Nb", "Nb", "Nb", "Nb", "Nb", "Nb", "Nb", "Nb", "Nb", "Nb", "Nb", "Nb", "C", "C", "C", "C", "C", "C", "C", "C", "Nb", "Nb", "Nb", "Nb", "C", "C", "C", "C", "Nb", "Nb", "Nb", "Nb"], "cartesian_positions_angstrom": [[-1.903, 2.726, -14.853], [-9.537, 14.717, -14.861], [0.253, 4.906, -14.841], [-5.179, 5.999, -14.831], [-2.996, 8.159, -14.842], [-6.295, 11.427, -14.759], [-11.733, 12.514, -14.826], [-8.47, 9.254, -14.762], [-1.357, 6.571, -14.762], [-0.285, 1.136, -14.73], [-3.54, 4.319, -14.734], [1.894, 3.233, -14.736], [-4.655, 9.789, -14.732], [-6.808, 7.645, -14.726], [-7.9, 13.098, -14.676], [-10.108, 10.857, -14.681], [-10.632, 13.623, -13.366], [1.347, 5.966, -13.364], [-0.823, 3.871, -13.335], [-1.886, 9.249, -13.378], [-5.199, 12.505, -13.229], [-7.378, 10.343, -13.235], [-4.048, 7.037, -13.346], [-8.469, 15.868, -13.308], [-0.244, 7.622, -13.25], [0.783, 2.206, -13.229], [-5.709, 8.69, -13.248], [-6.853, 14.189, -13.164], [-2.448, 5.447, -13.208], [-3.53, 10.882, -13.208], [2.979, 4.358, -13.195], [-9.007, 11.984, -13.153], [-4.46, 9.637, -11.787], [-0.171, 1.017, -11.724], [-1.261, 6.483, -11.727], [-6.71, 7.496, -11.747], [-3.569, 4.402, -11.712], [-7.967, 13.114, -11.681], [1.716, 3.445, -11.737], [-10.303, 11.126, -11.638], [0.25, 4.962, -11.607], [-11.802, 12.601, -11.65], [-10.462, 13.827, -10.628], [-4.335, 13.312, -10.699], [-6.309, 11.186, -10.725], [-1.778, 9.295, -10.609], [1.677, 6.147, -10.588], [-0.929, 3.967, -10.294], [-4.055, 7.102, -10.338], [-8.218, 15.101, -9.45], [-8.63, 11.254, -9.234], [-3.766, 10.978, -9.251], [-0.27, 7.36, -9.101], [0.845, 2.1, -9.118], [-4.345, 13.17, -7.705], [-8.706, 13.321, -7.54], [0.003, 9.463, -7.359], [-4.328, 7.615, -7.421], [0.019, -0.144, -7.803], [-0.056, 4.657, -7.831], [-6.537, 13.075, -6.152], [-10.896, 13.075, -6.152], [-2.179, 8.716, -6.152], [-6.537, 8.716, -6.152], [2.179, 4.358, -6.152], [-2.179, 4.358, -6.152], [-6.537, 10.896, -4.608], [-6.537, 15.254, -4.608], [-2.179, 6.537, -4.608], [-2.179, 10.896, -4.608], [2.179, 2.179, -4.608], [2.179, 6.537, -4.608], [-4.358, 10.896, -3.064], [-8.716, 10.896, -3.064], [0.0, 6.537, -3.064], [-4.358, 6.537, -3.064], [-8.716, 15.254, -3.064], [0.0, 2.179, -3.064], [-4.358, 13.075, -1.532], [-8.716, 13.075, -1.532], [0.0, 8.716, -1.532], [-4.358, 8.716, -1.532], [0.0, 0.0, -1.532], [0.0, 4.358, -1.532], [-6.537, 13.075, 0.0], [-10.896, 13.075, 0.0], [-2.179, 8.716, 0.0], [-6.537, 8.716, 0.0], [2.179, 4.358, 0.0], [-2.179, 4.358, 0.0], [-6.537, 10.896, 1.544], [-6.537, 15.254, 1.544], [-2.179, 6.537, 1.544], [-2.179, 10.896, 1.544], [2.179, 2.179, 1.544], [2.179, 6.537, 1.544], [-4.358, 10.896, 3.088], [-8.716, 10.896, 3.088], [0.0, 6.537, 3.088], [-4.358, 6.537, 3.088], [-8.716, 15.254, 3.088], [0.0, 2.179, 3.088], [-4.358, 13.075, 4.62], [-8.716, 13.075, 4.62], [0.0, 8.716, 4.62], [-4.358, 8.716, 4.62], [0.0, 0.0, 4.62], [0.0, 4.358, 4.62], [-6.537, 13.075, 6.152], [-10.896, 13.075, 6.152], [-2.179, 8.716, 6.152], [-6.537, 8.716, 6.152], [2.179, 4.358, 6.152], [-2.179, 4.358, 6.152], [-6.541, 10.889, 7.728], [-6.526, 15.24, 7.668], [-2.149, 6.564, 7.646], [-2.273, 10.897, 7.742], [2.141, 2.207, 7.729], [2.276, 6.485, 7.741], [-4.342, 6.534, 9.144], [-8.704, 15.482, 9.227], [-8.717, 10.409, 9.206], [0.011, 6.345, 9.198], [0.039, 1.928, 9.403], [-4.398, 10.963, 9.442], [-8.904, 12.921, 9.675], [-3.368, 4.231, 10.159], [-0.926, 4.25, 10.655], [-4.265, 8.659, 10.817], [-6.719, 9.363, 12.283], [2.295, 4.89, 12.293], [-9.867, 12.615, 12.297], [-7.623, 14.78, 12.363], [-4.483, 11.604, 12.326], [0.183, 2.598, 12.355], [-2.234, 7.013, 12.467], [-4.548, 4.892, 12.521], [-2.567, 3.146, 13.6], [-0.373, 5.243, 13.616], [-3.987, 8.933, 13.598], [-7.062, 12.054, 13.672], [-9.326, 9.876, 13.689], [-10.365, 15.311, 13.701], [-12.522, 13.114, 13.707], [-6.219, 6.766, 13.644], [0.541, 6.564, 15.04], [-4.943, 7.679, 15.044], [-1.651, 4.378, 15.082], [-6.006, 13.126, 15.139], [-11.447, 14.211, 15.148], [-2.754, 9.858, 15.098], [-8.191, 10.953, 15.164], [-3.322, 6.048, 15.114], [-1.104, 8.181, 15.129], [-9.261, 16.385, 15.194], [-9.824, 12.581, 15.259], [-6.569, 9.323, 15.241], [-4.413, 11.518, 15.25], [2.17, 4.936, 15.256], [-7.633, 14.76, 15.291], [0.025, 2.729, 15.261], [-0.583, 5.459, 16.588], [-2.712, 3.312, 16.587], [-6.036, 6.571, 16.602], [-3.809, 8.774, 16.595], [-7.123, 12.026, 16.658], [-9.266, 9.876, 16.666], [-10.335, 15.304, 16.677], [-12.549, 13.104, 16.686], [-4.379, 4.929, 16.651], [-2.207, 7.109, 16.647], [-7.652, 8.219, 16.733], [-8.733, 13.663, 16.754], [-10.903, 11.493, 16.764], [-5.464, 10.4, 16.742], [1.075, 3.847, 16.756], [-1.1, 1.672, 16.745], [-9.706, 12.465, 18.332], [-4.248, 11.361, 18.318], [-3.168, 5.904, 18.256], [2.271, 4.834, 18.331], [-9.276, 16.391, 18.33], [-8.184, 10.938, 18.322], [-2.734, 9.834, 18.274], [-1.661, 4.397, 18.282], [-0.143, 2.887, 18.327], [-7.754, 14.865, 18.335], [-6.665, 9.415, 18.318], [-1.221, 8.313, 18.259], [-10.907, 11.484, 19.894], [-5.453, 10.384, 19.879], [-4.376, 4.936, 19.845], [1.065, 3.854, 19.892], [-1.114, 1.683, 19.91], [-8.73, 13.665, 19.912], [-7.636, 8.203, 19.892], [-2.196, 7.111, 19.859], [-12.543, 13.07, 19.992], [-7.087, 11.978, 19.987], [-5.996, 6.51, 19.972], [-0.573, 5.443, 19.983], [-10.37, 15.349, 19.993], [-9.277, 9.898, 19.989], [-3.822, 8.786, 19.973], [-2.755, 3.36, 19.979], [-7.641, 14.707, 21.408], [-6.554, 9.252, 21.389], [-1.108, 8.152, 21.378], [-0.035, 2.733, 21.406], [-9.809, 12.613, 21.405], [-4.356, 11.515, 21.39], [-3.271, 6.064, 21.383], [2.153, 5.002, 21.408], [-9.273, 16.387, 21.481], [-8.177, 10.934, 21.471], [-2.732, 9.832, 21.46], [-1.664, 4.399, 21.502], [-11.457, 14.21, 21.503], [-5.998, 13.111, 21.501], [-4.914, 7.654, 21.487], [0.521, 6.574, 21.524], [-9.152, 9.725, 23.058], [-3.701, 8.621, 23.06], [-2.64, 3.191, 23.104], [-10.244, 15.181, 23.048], [-8.717, 13.662, 23.074], [-7.632, 8.206, 23.074], [-2.191, 7.109, 23.094], [-1.118, 1.681, 23.081], [-12.662, 13.236, 23.053], [-7.208, 12.136, 23.056], [-6.126, 6.682, 23.053], [-0.691, 5.596, 23.106]]}}, {"contact_face": "(010)", "contact_strains_percent": [3.5, -2.8], "area_angstrom2": 114.0, "formula": "C55Al26Ga24Nb71Sb48", "electron_barrier_eV": 0.29, "hole_barrier_eV": 0.56, "interface_energy_J_per_m2": 1.27, "rough_electron_barriers_at_the_semiconductors_upper_and_lower_faces_from_the_field_in_its_middle_eV": [0.52, 0.06], "k_mesh": [4, 2, 1], "largest_force_eV_per_angstrom": 0.07, "relaxation_settled": true, "thickest_mixed_layer_angstrom": 0.0, "contact_atoms": 126, "contact_atoms_over_3.6_angstrom_from_the_semiconductors": 77, "structure_from_the_learned_potential": {"lattice_angstrom": [[8.716, 0.0, 0.0], [0.0, 13.075, 0.0], [-0.001, -1.84, 38.266]], "species": ["C", "C", "C", "C", "Nb", "Nb", "Nb", "Nb", "Nb", "Nb", "Nb", "Nb", "Nb", "Nb", "C", "Nb", "C", "C", "C", "Nb", "C", "C", "Nb", "C", "C", "Nb", "Nb", "Nb", "Nb", "Nb", "Nb", "Nb", "Nb", "Nb", "Nb", "Nb", "C", "C", "C", "C", "C", "C", "C", "Al", "Al", "Al", "Al", "Al", "Al", "Al", "Sb", "Sb", "Sb", "Sb", "Sb", "Sb", "Ga", "Ga", "Ga", "Ga", "Ga", "Ga", "Sb", "Sb", "Sb", "Sb", "Sb", "Sb", "Al", "Al", "Al", "Al", "Al", "Al", "Sb", "Sb", "Sb", "Sb", "Sb", "Sb", "Ga", "Ga", "Ga", "Ga", "Ga", "Ga", "Sb", "Sb", "Sb", "Sb", "Sb", "Sb", "Al", "Al", "Al", "Al", "Al", "Al", "Sb", "Sb", "Sb", "Sb", "Sb", "Sb", "Ga", "Ga", "Ga", "Ga", "Ga", "Ga", "Sb", "Sb", "Sb", "Sb", "Sb", "Sb", "Al", "Al", "Al", "Al", "Al", "Al", "Sb", "Sb", "Sb", "Sb", "Sb", "Sb", "Ga", "Ga", "Ga", "Ga", "Ga", "Ga", "Sb", "Sb", "Sb", "Sb", "Sb", "Al", "Sb", "Nb", "Nb", "Nb", "Nb", "Nb", "Nb", "Nb", "C", "C", "C", "C", "C", "C", "C", "C", "Nb", "Nb", "Nb", "Nb", "Nb", "Nb", "Nb", "Nb", "Nb", "Nb", "Nb", "Nb", "Nb", "Nb", "Nb", "C", "C", "Nb", "C", "C", "C", "C", "C", "C", "Nb", "Nb", "Nb", "Nb", "C", "C", "C", "C", "Nb", "Nb", "Nb", "Nb", "C", "C", "C", "C", "C", "C", "C", "C", "Nb", "Nb", "Nb", "Nb", "Nb", "Nb", "Nb", "Nb", "Nb", "Nb", "Nb", "Nb", "Nb", "Nb", "Nb", "Nb", "C", "C", "C", "C", "C", "C", "C", "C"], "cartesian_positions_angstrom": [[2.189, 2.744, -15.292], [6.546, 12.535, -15.258], [2.188, 9.311, -15.261], [6.547, 6.041, -15.272], [0.093, 2.739, -15.286], [4.289, 2.736, -15.284], [4.44, 12.542, -15.257], [8.656, 12.541, -15.254], [4.46, 6.031, -15.262], [0.076, 9.299, -15.248], [4.304, 9.298, -15.245], [8.638, 6.029, -15.262], [6.548, 4.349, -13.797], [6.548, 7.664, -13.686], [0.02, 4.388, -13.731], [2.189, 1.141, -13.664], [4.358, 4.389, -13.731], [4.364, 1.11, -13.7], [4.371, 7.64, -13.7], [2.19, 7.759, -13.641], [0.01, 7.64, -13.706], [0.013, 1.111, -13.704], [6.547, 1.034, -13.626], [0.012, 10.918, -13.65], [4.367, 10.919, -13.652], [2.188, 10.846, -13.59], [6.548, 10.988, -13.591], [2.19, 4.309, -13.607], [4.404, 2.779, -12.292], [4.342, 12.583, -12.28], [8.689, 2.779, -12.294], [0.035, 12.584, -12.28], [8.699, 9.236, -12.276], [4.393, 9.238, -12.274], [4.309, 5.997, -12.266], [0.069, 5.998, -12.267], [2.19, 6.003, -12.197], [6.545, 2.749, -12.169], [2.187, 2.765, -12.174], [6.544, 9.261, -11.927], [6.545, 12.613, -11.897], [2.186, 9.225, -11.895], [2.187, 12.629, -11.879], [6.55, 4.459, -11.07], [6.551, 7.424, -10.954], [2.191, 7.454, -10.818], [2.189, 1.331, -10.821], [6.546, 1.265, -10.808], [6.553, 10.927, -10.783], [2.194, 10.918, -10.783], [8.687, 6.632, -9.324], [4.407, 6.631, -9.324], [8.708, 2.098, -9.294], [4.381, 2.094, -9.291], [4.373, 10.902, -9.208], [0.013, 10.903, -9.208], [0.002, -0.003, -7.66], [8.711, 4.371, -7.729], [8.718, 8.731, -7.67], [4.356, -0.005, -7.659], [4.362, 4.369, -7.73], [4.357, 8.73, -7.669], [6.537, 13.075, -6.152], [6.537, 4.358, -6.152], [6.537, 8.716, -6.152], [2.179, 0.0, -6.152], [2.179, 4.358, -6.152], [2.179, 8.716, -6.152], [6.537, 10.896, -4.608], [6.537, 2.179, -4.608], [6.537, 6.537, -4.608], [2.179, 10.896, -4.608], [2.179, 2.179, -4.608], [2.179, 6.537, -4.608], [0.0, 10.896, -3.064], [8.716, 2.179, -3.064], [8.716, 6.537, -3.064], [4.358, 10.896, -3.064], [4.358, 2.179, -3.064], [4.358, 6.537, -3.064], [0.0, 0.0, -1.532], [8.716, 4.358, -1.532], [8.716, 8.716, -1.532], [4.358, 0.0, -1.532], [4.358, 4.358, -1.532], [4.358, 8.716, -1.532], [6.537, 13.075, 0.0], [6.537, 4.358, 0.0], [6.537, 8.716, 0.0], [2.179, 0.0, 0.0], [2.179, 4.358, 0.0], [2.179, 8.716, 0.0], [6.537, 10.896, 1.544], [6.537, 2.179, 1.544], [6.537, 6.537, 1.544], [2.179, 10.896, 1.544], [2.179, 2.179, 1.544], [2.179, 6.537, 1.544], [0.0, 10.896, 3.088], [8.716, 2.179, 3.088], [8.716, 6.537, 3.088], [4.358, 10.896, 3.088], [4.358, 2.179, 3.088], [4.358, 6.537, 3.088], [0.0, 0.0, 4.62], [8.716, 4.358, 4.62], [8.716, 8.716, 4.62], [4.358, 0.0, 4.62], [4.358, 4.358, 4.62], [4.358, 8.716, 4.62], [6.537, 13.075, 6.152], [6.537, 4.358, 6.152], [6.537, 8.716, 6.152], [2.179, 0.0, 6.152], [2.179, 4.358, 6.152], [2.179, 8.716, 6.152], [6.531, 10.902, 7.744], [6.528, 2.182, 7.663], [6.528, 6.539, 7.689], [2.18, 10.885, 7.722], [2.17, 2.171, 7.652], [2.187, 6.544, 7.688], [0.004, 2.15, 9.173], [4.334, 2.156, 9.17], [0.006, 6.486, 9.206], [4.351, 6.517, 9.234], [0.02, 10.856, 9.312], [4.329, 10.882, 9.328], [8.667, 0.025, 10.844], [8.628, 8.617, 10.862], [4.508, 8.666, 10.871], [4.329, 4.298, 10.855], [0.049, 4.294, 10.852], [4.376, 0.051, 10.866], [6.544, 2.564, 12.239], [6.575, 6.033, 12.313], [2.184, 9.316, 12.342], [2.177, 5.566, 12.359], [6.521, 11.975, 12.366], [6.553, 8.982, 12.492], [2.17, 0.824, 12.516], [0.091, 7.474, 13.61], [8.539, 4.261, 13.608], [4.559, 4.29, 13.613], [4.318, 7.519, 13.634], [8.405, 0.859, 13.625], [4.653, 0.846, 13.645], [8.704, 10.643, 13.672], [4.366, 2.568, 15.008], [0.0, 2.561, 15.016], [0.009, 12.318, 15.043], [4.37, 9.065, 15.092], [4.373, 12.384, 15.077], [4.373, 5.855, 15.097], [0.006, 9.063, 15.1], [0.008, 5.835, 15.108], [2.218, 2.54, 15.113], [2.195, 12.427, 15.161], [2.154, 5.788, 15.23], [2.248, 9.054, 15.249], [6.583, 5.829, 15.268], [6.511, 2.571, 15.256], [6.488, 9.053, 15.266], [6.551, 12.356, 15.284], [4.356, 10.792, 16.499], [0.001, 0.97, 16.555], [0.017, 10.668, 16.578], [0.012, 7.507, 16.591], [0.014, 4.105, 16.583], [4.363, 4.227, 16.585], [4.364, 7.343, 16.634], [2.183, 0.924, 16.614], [2.197, 10.736, 16.648], [4.375, 0.912, 16.624], [2.187, 4.153, 16.658], [2.186, 7.44, 16.703], [6.533, 10.699, 16.708], [6.546, 7.461, 16.728], [6.548, 4.194, 16.724], [6.548, 0.914, 16.726], [6.45, 12.342, 18.284], [2.111, 2.54, 18.22], [6.461, 5.812, 18.294], [2.101, 9.089, 18.277], [0.015, 2.537, 18.237], [4.363, 5.797, 18.271], [0.014, 9.086, 18.258], [4.362, 12.353, 18.244], [2.278, 12.353, 18.233], [6.637, 2.548, 18.281], [2.269, 5.806, 18.273], [6.64, 9.09, 18.287], [6.548, 0.902, 19.836], [2.19, 4.172, 19.824], [6.548, 7.452, 19.843], [2.188, 10.722, 19.812], [2.19, 0.908, 19.808], [6.55, 4.179, 19.838], [2.188, 7.448, 19.832], [6.545, 10.714, 19.842], [8.696, 0.971, 19.919], [4.333, 4.244, 19.938], [8.694, 7.512, 19.943], [4.332, 10.78, 19.932], [0.042, 10.651, 19.941], [4.4, 0.844, 19.928], [0.048, 4.112, 19.929], [4.4, 7.387, 19.945], [6.515, 2.598, 21.323], [2.154, 5.885, 21.335], [6.513, 9.144, 21.343], [2.153, 12.406, 21.306], [6.58, 12.275, 21.335], [2.223, 2.469, 21.304], [6.581, 5.756, 21.33], [2.223, 9.02, 21.338], [0.015, 2.544, 21.415], [4.367, 5.818, 21.433], [0.011, 9.08, 21.433], [4.366, 12.336, 21.42], [0.008, 12.342, 21.426], [4.364, 2.545, 21.425], [0.011, 5.817, 21.434], [4.366, 9.082, 21.437]]}, "structure_relaxed_in_r2scan": {"lattice_angstrom": [[8.716, 0.0, 0.0], [0.0, 13.075, 0.0], [0.012, -1.903, 38.269]], "species": ["C", "C", "C", "C", "Nb", "Nb", "Nb", "Nb", "Nb", "Nb", "Nb", "Nb", "Nb", "Nb", "C", "Nb", "C", "C", "C", "Nb", "C", "C", "Nb", "C", "C", "Nb", "Nb", "Nb", "Nb", "Nb", "Nb", "Nb", "Nb", "Nb", "Nb", "Nb", "C", "C", "C", "C", "C", "C", "C", "Al", "Al", "Al", "Al", "Al", "Al", "Al", "Sb", "Sb", "Sb", "Sb", "Sb", "Sb", "Ga", "Ga", "Ga", "Ga", "Ga", "Ga", "Sb", "Sb", "Sb", "Sb", "Sb", "Sb", "Al", "Al", "Al", "Al", "Al", "Al", "Sb", "Sb", "Sb", "Sb", "Sb", "Sb", "Ga", "Ga", "Ga", "Ga", "Ga", "Ga", "Sb", "Sb", "Sb", "Sb", "Sb", "Sb", "Al", "Al", "Al", "Al", "Al", "Al", "Sb", "Sb", "Sb", "Sb", "Sb", "Sb", "Ga", "Ga", "Ga", "Ga", "Ga", "Ga", "Sb", "Sb", "Sb", "Sb", "Sb", "Sb", "Al", "Al", "Al", "Al", "Al", "Al", "Sb", "Sb", "Sb", "Sb", "Sb", "Sb", "Ga", "Ga", "Ga", "Ga", "Ga", "Ga", "Sb", "Sb", "Sb", "Sb", "Sb", "Al", "Sb", "Nb", "Nb", "Nb", "Nb", "Nb", "Nb", "Nb", "C", "C", "C", "C", "C", "C", "C", "C", "Nb", "Nb", "Nb", "Nb", "Nb", "Nb", "Nb", "Nb", "Nb", "Nb", "Nb", "Nb", "Nb", "Nb", "Nb", "C", "C", "Nb", "C", "C", "C", "C", "C", "C", "Nb", "Nb", "Nb", "Nb", "C", "C", "C", "C", "Nb", "Nb", "Nb", "Nb", "C", "C", "C", "C", "C", "C", "C", "C", "Nb", "Nb", "Nb", "Nb", "Nb", "Nb", "Nb", "Nb", "Nb", "Nb", "Nb", "Nb", "Nb", "Nb", "Nb", "Nb", "C", "C", "C", "C", "C", "C", "C", "C"], "cartesian_positions_angstrom": [[2.183, 2.774, -15.28], [6.539, 12.557, -15.288], [2.181, 9.308, -15.277], [6.54, 6.04, -15.273], [0.089, 2.756, -15.282], [4.28, 2.752, -15.284], [4.44, 12.567, -15.271], [8.64, 12.56, -15.272], [4.459, 6.041, -15.243], [0.066, 9.304, -15.263], [4.291, 9.304, -15.259], [8.62, 6.034, -15.246], [6.539, 4.321, -13.804], [6.537, 7.671, -13.645], [0.002, 4.407, -13.701], [2.184, 1.134, -13.688], [4.358, 4.407, -13.705], [4.358, 1.118, -13.722], [4.371, 7.662, -13.699], [2.183, 7.776, -13.642], [-0.008, 7.66, -13.705], [0.007, 1.115, -13.725], [6.538, 1.054, -13.663], [0.003, 10.932, -13.684], [4.358, 10.933, -13.687], [2.179, 10.869, -13.613], [6.54, 10.981, -13.604], [2.181, 4.326, -13.571], [4.402, 2.759, -12.302], [4.33, 12.591, -12.303], [8.673, 2.76, -12.304], [0.032, 12.59, -12.305], [8.689, 9.27, -12.286], [4.387, 9.274, -12.28], [4.29, 6.038, -12.24], [0.072, 6.036, -12.242], [2.181, 6.026, -12.19], [6.538, 2.75, -12.148], [2.18, 2.745, -12.192], [6.538, 9.309, -11.959], [6.541, 12.614, -11.947], [2.179, 9.25, -11.929], [2.181, 12.636, -11.908], [6.545, 4.498, -11.117], [6.537, 7.532, -10.926], [2.18, 7.502, -10.823], [2.18, 1.322, -10.82], [6.534, 1.25, -10.808], [6.541, 10.955, -10.791], [2.18, 10.935, -10.805], [8.675, 6.606, -9.324], [4.4, 6.606, -9.324], [8.715, 2.104, -9.303], [4.355, 2.109, -9.303], [4.359, 10.896, -9.24], [0.003, 10.897, -9.24], [0.002, -0.004, -7.67], [8.721, 4.365, -7.724], [8.716, 8.717, -7.678], [4.356, -0.002, -7.672], [4.354, 4.366, -7.723], [4.36, 8.718, -7.677], [6.537, 13.075, -6.152], [6.537, 4.358, -6.152], [6.537, 8.716, -6.152], [2.179, 0.0, -6.152], [2.179, 4.358, -6.152], [2.179, 8.716, -6.152], [6.537, 10.896, -4.608], [6.537, 2.179, -4.608], [6.537, 6.537, -4.608], [2.179, 10.896, -4.608], [2.179, 2.179, -4.608], [2.179, 6.537, -4.608], [0.0, 10.896, -3.064], [8.716, 2.179, -3.064], [8.716, 6.537, -3.064], [4.358, 10.896, -3.064], [4.358, 2.179, -3.064], [4.358, 6.537, -3.064], [0.0, 0.0, -1.532], [8.716, 4.358, -1.532], [8.716, 8.716, -1.532], [4.358, 0.0, -1.532], [4.358, 4.358, -1.532], [4.358, 8.716, -1.532], [6.537, 13.075, 0.0], [6.537, 4.358, 0.0], [6.537, 8.716, 0.0], [2.179, 0.0, 0.0], [2.179, 4.358, 0.0], [2.179, 8.716, 0.0], [6.537, 10.896, 1.544], [6.537, 2.179, 1.544], [6.537, 6.537, 1.544], [2.179, 10.896, 1.544], [2.179, 2.179, 1.544], [2.179, 6.537, 1.544], [0.0, 10.896, 3.088], [8.716, 2.179, 3.088], [8.716, 6.537, 3.088], [4.358, 10.896, 3.088], [4.358, 2.179, 3.088], [4.358, 6.537, 3.088], [0.0, 0.0, 4.62], [8.716, 4.358, 4.62], [8.716, 8.716, 4.62], [4.358, 0.0, 4.62], [4.358, 4.358, 4.62], [4.358, 8.716, 4.62], [6.537, 13.075, 6.152], [6.537, 4.358, 6.152], [6.537, 8.716, 6.152], [2.179, 0.0, 6.152], [2.179, 4.358, 6.152], [2.179, 8.716, 6.152], [6.544, 10.904, 7.763], [6.528, 2.189, 7.675], [6.528, 6.538, 7.702], [2.18, 10.892, 7.735], [2.167, 2.175, 7.66], [2.191, 6.542, 7.693], [0.005, 2.187, 9.194], [4.329, 2.238, 9.187], [0.008, 6.511, 9.217], [4.35, 6.585, 9.256], [0.033, 10.856, 9.343], [4.336, 10.947, 9.335], [8.614, 0.057, 10.822], [8.656, 8.61, 10.908], [4.549, 8.74, 10.885], [4.414, 4.387, 10.826], [-0.057, 4.341, 10.821], [4.415, 0.136, 10.842], [6.523, 2.437, 12.262], [6.556, 6.071, 12.359], [2.214, 9.251, 12.363], [2.166, 5.172, 12.395], [6.544, 11.865, 12.375], [6.576, 8.925, 12.512], [2.171, 0.534, 12.506], [0.113, 7.48, 13.613], [8.435, 4.212, 13.586], [4.628, 4.216, 13.589], [4.305, 7.513, 13.649], [8.426, 0.744, 13.622], [4.637, 0.734, 13.645], [8.742, 10.594, 13.726], [4.374, 2.504, 14.981], [-0.008, 2.495, 14.999], [-0.004, 12.26, 15.106], [4.391, 9.012, 15.112], [4.37, 12.311, 15.127], [4.377, 5.796, 15.079], [0.032, 9.005, 15.143], [0.005, 5.79, 15.09], [2.211, 2.469, 15.092], [2.193, 12.33, 15.194], [2.165, 5.726, 15.209], [2.266, 9.003, 15.272], [6.582, 5.791, 15.284], [6.513, 2.496, 15.259], [6.506, 9.014, 15.29], [6.545, 12.297, 15.319], [4.365, 10.726, 16.535], [0.017, 0.913, 16.55], [0.017, 10.608, 16.609], [0.015, 7.442, 16.597], [0.022, 4.049, 16.551], [4.364, 4.174, 16.553], [4.371, 7.304, 16.609], [2.186, 0.876, 16.629], [2.204, 10.676, 16.68], [4.365, 0.85, 16.606], [2.192, 4.088, 16.642], [2.189, 7.366, 16.702], [6.542, 10.651, 16.724], [6.553, 7.403, 16.74], [6.552, 4.133, 16.723], [6.552, 0.86, 16.742], [6.458, 12.29, 18.298], [2.107, 2.49, 18.211], [6.461, 5.762, 18.294], [2.105, 9.026, 18.294], [0.02, 2.493, 18.242], [4.369, 5.74, 18.271], [0.015, 9.013, 18.283], [4.364, 12.315, 18.261], [2.274, 12.296, 18.254], [6.655, 2.499, 18.281], [2.279, 5.75, 18.27], [6.628, 9.027, 18.301], [6.554, 0.855, 19.833], [2.196, 4.121, 19.813], [6.548, 7.392, 19.847], [2.192, 10.668, 19.825], [2.193, 0.866, 19.806], [6.555, 4.128, 19.84], [2.191, 7.389, 19.83], [6.549, 10.661, 19.838], [8.704, 0.911, 19.934], [4.34, 4.185, 19.953], [8.7, 7.456, 19.949], [4.341, 10.72, 19.934], [0.043, 10.604, 19.94], [4.4, 0.798, 19.933], [0.05, 4.073, 19.956], [4.399, 7.339, 19.949], [6.523, 2.538, 21.326], [2.16, 5.828, 21.317], [6.518, 9.089, 21.321], [2.165, 12.353, 21.29], [6.581, 12.236, 21.304], [2.226, 2.421, 21.291], [6.579, 5.704, 21.328], [2.226, 8.973, 21.318], [0.023, 2.494, 21.418], [4.367, 5.758, 21.443], [0.016, 9.029, 21.438], [4.372, 12.294, 21.422], [0.012, 12.296, 21.431], [4.365, 2.5, 21.434], [0.016, 5.755, 21.45], [4.368, 9.03, 21.444]]}}], "notes_on_the_results": {"notes": ["at electron barriers under 0.15 eV the Fermi level is inside r²SCAN's own conduction band, whose electrons may hold the barrier up", "at hole barriers under −0.03 eV the Fermi level is inside r²SCAN's own valence band, whose holes may hold the barrier up", "the search could add or remove atoms at the chemical potentials given, as if from a reservoir, and the interface energy includes what that gained; had the two crystals been their only source, with pure elements left over or the alloy's proportions shifted, the same cells would give 1.72 J/m², or less if those elements reacted in turn", "along (001) this ordered alloy is a stack of pure planes, and the search tried only three of each face's four endings, so which parent compound's layer meets the contact, and a surplus of up to a plane, may come from that limit or from only a slight preference"]}, "run_times": ["structure search with the learned potential PET-MAD, 5 runs (196 to 234 atoms): 1,015 to 1,284 s each on 16 vCPUs (AMD EPYC).", "r²SCAN relaxation in our DFT code, 2 runs (224 to 234 atoms): 398 to 1,032 s each on 60 vCPUs (AMD EPYC).", "r²SCAN single point in our DFT code (234 atoms): 352 s on 60 vCPUs (AMD EPYC).", "r²SCAN single point in our DFT code (224 atoms): 252 s on 60 vCPUs (AMD EPYC)."]}